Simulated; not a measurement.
{"formula": "SbF3", "space_group": "Pnma", "property": "orbital make-up of the electronic states", "method": {"name": "r²SCAN+rVV10, with Löwdin's projections of the states", "program": "our DFT code", "known_error": "In our tests on 61 crystals, our DFT code and VASP agreed within 0.05 eV on a centre and 1 point on a share nine times in ten, but another choice of orbitals often changes a share by 10 to 60% of itself, and typically moves a centre by 0.1 eV, or by 0.3 for an early metal's d and 0.7 for a metal's p."}, "notes": ["Our DFT code projects the states on free atoms' orbitals, made orthogonal by Löwdin's method, and our own script averages over energy, so counts and shares are approximate.", "A shell's centre is the mean energy of the middle 80% of its filled states, over all its element's atoms, and its marks are the means around their 10% and 90% points. Its count includes its share of the bonds, so a formally empty shell has one too.", "What a shell has below the lowest energy that is counted, as in the 2s bands of N, O and F, is left out, so its count can be short.", "Energies are from the valence-band top, and states are counted down to −12 eV, or −17 for Sb 5s. A shell may have gaps between its marks, so its centre is a mean and needn't be a level. Weight in a distant band can pull a mark far out, and the centre too.", "The shares of the highest filled and the lowest empty state are means over any states that are degenerate with them. Those within 0.3 eV can differ, since a flatter band nearby can outweigh that state.", "The rest of the states lies in shells that aren't named, such as most elements' outer s, or in no orbital, as between the atoms.", "These states are calculated without spin–orbit coupling, which would split Sb 5p.", "The remaining notes are on the crystal's structure and ground state.", "The gap of a halide in r²SCAN+rVV10 is typically 25 to 35% too narrow, by our tests."], "caution": "The crystal's structure or ground state is in some doubt; see the notes after the results.", "structure": {"cell": {"a": 7.604, "b": 7.364, "c": 4.358}, "sites": [["Sb", "4c", 0.0534, 0.25, 0.0469], ["F", "4c", 0.4866, 0.25, 0.8943], ["F", "8d", 0.1411, 0.5734, 0.9046]], "relaxed_in": "r²SCAN+rVV10", "starting_structure": "a guess, made by putting other elements into another crystal's structure, and relaxing or resizing it with learned potentials"}, "values": {"filled_shells": {"Sb 5s": {"electrons_per_atom": 1.7, "centre_eV": -4.62, "lower_mark_eV": -8.3, "upper_mark_eV": -0.1}, "Sb 5p": {"electrons_per_atom": 1.1, "centre_eV": -3.52, "lower_mark_eV": -5.1, "upper_mark_eV": -0.2}, "F 2p": {"electrons_per_atom": 5.6, "centre_eV": -3.15, "lower_mark_eV": -5.4, "upper_mark_eV": -1.7}}, "shares_within_0.3_eV_of_the_valence_band_top_percent": {"F 2p": 48, "Sb 5s": 35, "Sb 5p": 16, "the rest": 2}, "shares_within_0.3_eV_of_the_conduction_band_bottom_percent": {"Sb 5p": 77, "F 2p": 12, "Sb 5s": 1, "the rest": 11}, "shares_of_the_highest_filled_state_percent": {"F 2p": 42, "Sb 5s": 35, "Sb 5p": 21, "the rest": 1}, "shares_of_the_lowest_empty_state_percent": {"Sb 5p": 75, "F 2p": 13, "Sb 5s": 1, "the rest": 11}}, "ground_state": {"method": "r²SCAN+rVV10", "program": "our DFT code", "energy_above_hull_meV_per_atom": 5, "magnetic_order": "none"}, "notes_on_the_results": {"notes": ["The remaining notes are on the crystal's structure and ground state.", "The crystal's relaxation moved far from the starting structure.", "The crystal lies 5 meV per atom above another structure of this formula, a measured one (COD 1527327) in space group Ama2."]}, "run_times": {"this_property": ["Our DFT code, r²SCAN+rVV10 single point with density of states (16 atoms, 96 k-points, 832-point k-mesh for the density of states): 23 s on 16 vCPUs (AMD EPYC)."]}}